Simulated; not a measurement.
{"formula": "CuMn5S8", "space_group": "F-43m", "property": "Bader charges", "method": {"name": "r²SCAN, with Bader's analysis of the density", "program": "our DFT code", "known_error": "In our tests on over 100 crystals, our DFT code's and VASP's mean charges of an element differed by 0.01 e in the median, and by about 0.3 e at most, in perchlorates, where our DFT code's match a calculation with all the electrons."}, "notes": ["Sites are numbered by element in the order of the structure's list, and are given only where an element's atoms differ by 0.05 e or more.", "A Bader charge is not an oxidation state: in a salt it's usually smaller, and in an alloy it also counts how the atoms share the space.", "Our own script averages the atoms' charges, and gives any maximum of the density on a bond between two like atoms of a non-metal or metalloid to those atoms.", "Electrons between the atoms, as in an electride, count as an atom's unless the density has a maximum there.", "The remaining notes are on the crystal's structure and ground state.", "Without a U, r²SCAN can turn an insulating sulfide or selenide with moments into a metal, as r²SCAN did GaV₄S₈ in our tests, though most such metals had no gap in HSE06 either.", "r²SCAN can give a metal moments that are too large, or that the real one lacks, and can choose the wrong order.", "r²SCAN's large moments on Mn made several metals' volumes over 5% too large in our tests."], "caution": "The crystal's structure or ground state is in some doubt; see the notes after the results.", "values": {"mean_charges_e": {"Cu": 0.63, "Mn": 1.32, "S": -0.9}, "charges_of_unlike_sites_e": {"Mn1": 1.2, "Mn2": 1.35, "S1": -0.97, "S2": -0.84}, "mean_basin_volumes_Å3": {"Cu": 13.9, "Mn": 10.5, "S": 23.2}}, "structure": {"cell": {"a": 10.024}, "sites": [["Cu", "4a", 0, 0, 0], ["Mn", "4c", 0.25, 0.25, 0.25], ["Mn", "16e", 0.6257, 0.6257, 0.6257], ["S", "16e", 0.3845, 0.3845, 0.3845], ["S", "16e", 0.8681, 0.8681, 0.8681]], "relaxed_in": "r²SCAN", "starting_structure": "a calculated one from the Open Quantum Materials Database"}, "ground_state": {"method": "r²SCAN", "program": "our DFT code", "energy_above_hull_meV_per_atom": 19, "magnetic_order": "ferrimagnetic"}, "notes_on_the_results": {"notes": ["The remaining notes are on the crystal's structure and ground state.", "Against the structure on which the magnetic orders were first compared, the lowest one's relaxation shifts atoms by up to 0.04 Å.", "The Mn ions lie on a symmetry axis and, by a rough count from the net moment, may have their d level partly filled, and no run started from a Jahn–Teller distortion that alternates from ion to ion. So r²SCAN could have missed a gap that needs such a distortion, or an order of the orbitals or charges."]}, "run_times": {"this_property": ["Our DFT code, r²SCAN single point with Bader charges (14 atoms, 7×7×7 k-mesh, spin-polarised): 2.0 min on 4 vCPUs (AMD EPYC)."]}}